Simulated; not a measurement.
{"formula": "Cs2CaYbSb2", "space_group": "P-4m2", "property": "refractive index and optical absorption", "method": {"name": "r²SCAN+rVV10 by independent particles, moved to HSE06's gap, without excitons, local fields, phonons or spin–orbit coupling", "program": "dft", "known_error": "We have no test on compounds of ytterbium, and in our tests on 54 other crystals with direct gaps over 1.2 eV, it missed the refractive index measured below the gap by 3% on average."}, "notes": ["The onsets share the error of HSE06's gap. In our tests on two compounds of divalent ytterbium, HSE06's gap without spin–orbit coupling was 0.3 and 0.85 eV narrower than the measured one.", "HSE06 puts ytterbium's filled 4f levels too high, so a gap that starts from them is too narrow, and far too narrow with the coupling.", "The remaining notes are on the crystal's structure and ground state.", "r²SCAN binds trivalent Yb too weakly, by about 0.6 eV for each Yb atom beyond its usual error, and divalent YbCl₂ by 0.4, in our tests against measurement.", "r²SCAN puts ytterbium's filled 4f states too high, so the real gap may be much wider than r²SCAN's.", "With spin–orbit coupling a gap in r²SCAN+rVV10 is usually too narrow, so it needn't be nearer the real one than the gap without."], "caution": "Some of these results are doubtful; see the notes after them.", "values": {"refractive_index_at_long_wavelengths": 2.3, "electronic_permittivity": 5.3, "refractive_index_at_589_nm": 2.62, "refractive_index_at_589_nm_by_polarisation": {"across c": 2.63, "along c": 2.61}, "birefringence_at_long_wavelengths": 0.013, "birefringence_at_589_nm": 0.019, "abbe_number": null, "onset_of_direct_absorption_at_1_per_μm_eV": 2.19, "onset_above_band_gap_eV": 0.21, "onset_of_direct_absorption_at_10_per_μm_eV": 2.66, "direct_absorption_at_589_nm_per_μm": 0.79, "efficiency_of_an_ideal_solar_cell_0.5_μm_thick_by_direct_absorption_percent": 18.5}, "structure": {"cell": {"a": 5.371, "c": 8.762}, "sites": [["Cs", "2g", 0, 0.5, 0.3665], ["Ca", "1a", 0, 0, 0], ["Yb", "1b", 0.5, 0.5, 0], ["Sb", "2g", 0, 0.5, 0.813]], "relaxed_in": "r²SCAN+rVV10", "starting_structure": "a calculated one from the Open Quantum Materials Database"}, "ground_state": {"method": "r²SCAN+rVV10", "program": "dft", "energy_above_hull_meV_per_atom": 1, "magnetic_order": "none"}, "notes_on_the_results": {"notes": ["The shift to HSE06's gap, of 1.80 eV, is probably set by d or f levels. It would then be false for the other transitions, and this spectrum far from the real one.", "Every transition is moved up by 1.80 eV, which makes the least direct gap 2.03 eV, as in HSE06. The band gap in HSE06 is 1.98 eV, and without phonons nothing is absorbed between the two.", "The transition across r²SCAN+rVV10's least direct gap, at Γ, is weak: its Kane energy 2|p|²/m is 0.03 eV, as a mean over polarisations (0.03 across c and 0.01 along c). That is summed over the 6 transitions within about 0.03 eV of the lowest. The first transition at that point whose mean Kane energy is 1 eV or more lies 1.87 eV higher.", "Some polarisation reaches 1 per μm at 2.11 eV, and at 2.21 eV all of them do, a spread of 0.10 eV. By axis, it is first reached at 2.11 eV across c and 2.21 eV along c.", "Up to 9 eV, the mean ε₂, smoothed by 0.1 eV, has peaks of 2.6 at 2.8 eV, 10 at 5.2 eV and 10 at 5.8 eV.", "Light of 589 nm lies above the direct gap, so the index there is the real part of a complex one, which we haven't tested and which can change fast with the wavelength. The mean index rises by 0.1373 from 656 to 486 nm, for an Abbe number of 11.8, which doesn't count, since the crystal absorbs at or near those wavelengths.", "Sunlight (AM1.5G) offers 15.1 mA/cm² above the band gap of 1.98 eV, of which a film 500 nm thick on a mirror, with no reflection at its front, absorbs 12.0 by direct transitions. With only the radiative loss of a perfect absorber with that gap, a film's efficiency would be 18.5%. That is as uncertain as the absorption near the edge.", "The shift exceeds the gap that it corrects, so the strength of the absorption near the edge is uncertain. If p, d or f levels of Sb form a band edge, spin–orbit coupling mixes them, which can brighten a weak or forbidden transition, though not one that parity forbids, and can shrink the spread between polarisations. r²SCAN+rVV10 misplaces the f levels of Yb, so the transitions from or to them are unreliable.", "Spin–orbit coupling, which is left out, narrows the least direct gap by 0.58 eV, and may move the onsets by as much. The absorption at 589 nm could then be much stronger. A solar cell's efficiency could be far from this one.", "The remaining notes are on the crystal's structure and ground state.", "Spin–orbit coupling takes the ground state's density of states at the Fermi level from 0.00 to 6.94 per eV per atom."]}, "run_times": {"this_property": ["HSE06 single point with band energies (6 atoms, 75 k-points, bands at 8 k-points): 2.9 min on 16 vCPUs (Intel Xeon).", "r²SCAN+rVV10 single point with independent-particle optics (6 atoms, 128 k-points, 94 bands, k·p interpolation between the k-points): 98 s on 4 vCPUs (Intel Xeon).", "r²SCAN+rVV10 single point with independent-particle optics (6 atoms, 128 k-points, 1 k-point for the optics, 20 empty bands): 34 s on 4 vCPUs (Intel Xeon).", "Together these used 55 vCPU-minutes."]}}